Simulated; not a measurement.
{"formula": "CuTa2O6", "space_group": "C2/m", "property": "magnetic ordering temperature, exchange couplings and magnons", "method": {"name": "r²SCAN+U (U = 3 eV on Cu) fit to collinear orders' energies, with a classical Monte Carlo", "program": "The DFT code and UppASD 6.0.2", "known_error": "Our tests had too few crystals with such spins to give its error."}, "notes": ["The couplings are from the energies of collinear orders, with the relaxed crystal held. 20 runs were made, in cells of up to 36 atoms. The k-meshes have 24 to 48 points.", "The magnons are from linear spin-wave theory without anisotropy.", "Without a U, this fit gave KCuF₃ five times its measured temperature, so with spins on Cu its temperatures may be far too high.", "The Curie–Weiss temperature is much rougher than an ordering temperature, and can have the wrong sign where couplings compete.", "A coupling's neighbours are the number of such pairs that an atom of its first site has, on average.", "With the same couplings, quantum spins S would have mean-field and Curie–Weiss temperatures (S + 1)/S times as large as these classical ones.", "With a U the couplings and magnons may still be too strong. Classical spins order too low, which can hide that in the temperature.", "The values leave out spin–orbit coupling.", "The remaining notes are on the crystal's structure and ground state.", "In our tests on ten oxides and oxychlorides of divalent Cu, the gap in r²SCAN with a U missed measured ones by 0.4 eV on average, and was from 1.0 too narrow to 0.4 too wide.", "r²SCAN+U can choose the wrong magnetic order, or give one to a crystal that really has none."], "structure": {"cell": {"a": 9.785, "b": 3.786, "c": 6.4, "beta": 113.83}, "sites": [["Cu", "2a", 0, 0, 0], ["Ta", "4i", 0.1832, 0, 0.6492], ["O", "4i", 0.011, 0, 0.7107], ["O", "4i", 0.3035, 0, 0.4296], ["O", "4i", 0.345, 0, 0.9154]], "relaxed_in": "r²SCAN+U (U = 3 eV on Cu)", "starting_structure": "a calculated one from the Open Quantum Materials Database"}, "values": {"neel_temperature_K": null, "mean_field_temperature_K": 21, "curie_weiss_temperature_K": -17, "model_keeps_the_order": true, "magnon_bandwidth_meV": 13, "fastest_magnon_speed_km_per_s": 8.9, "slowest_magnon_speed_km_per_s": 0.46, "mean_spins_with_what_they_induce_μB": {"Cu": 1.0}, "chief_couplings": [{"pair": "Cu–Cu", "distance_Å": 3.79, "neighbours": 2, "spins": "parallel", "J_meV": 0.49}, {"pair": "Cu–Cu", "distance_Å": 5.25, "neighbours": 4, "spins": "opposed", "J_meV": -0.09}, {"pair": "Cu–Cu", "distance_Å": 6.4, "neighbours": 2, "spins": "opposed", "J_meV": -2.15}, {"pair": "Cu–Cu", "distance_Å": 6.57, "neighbours": 4, "spins": "parallel", "J_meV": -0.1}, {"pair": "Cu–Cu", "distance_Å": 7.44, "neighbours": 4, "spins": "opposed", "J_meV": -0.03}, {"pair": "Cu–Cu", "distance_Å": 7.5, "neighbours": 4, "spins": "opposed", "J_meV": -0.02}]}, "ground_state": {"method": "r²SCAN+U", "program": "dft", "energy_above_hull_meV_per_atom": 79, "magnetic_order": "antiferromagnetic"}, "notes_on_the_results": {"notes": ["They are fitted to E = −Σ J e·e over pairs of unit vectors, so a positive J favours parallel spins. There are 7 couplings, out to 7.6 Å, which take in those of longer bonds. Of the couplings, 1 is too small to tell from none, and taken as none. The fit misses the energies by 0.01 meV per spin, where those energies span 5.3 meV per spin.", "All of one atom's couplings add up to: Cu +5.48 meV. In such a sum each counts as positive where it favours this order. In the model, parallel spins lie 4.9 meV per spin above this order, with the structure held.", "In the model this order is stable against every small turn, so no spiral, canting or other order lies lower.", "In a classical Monte Carlo (UppASD) it orders at 9.6 K, against 21 K in mean field. In one direction the order has next to no stiffness, so the Monte Carlo's figure depends much on the shape of the sample that was simulated, and isn't given as a value.", "The remaining notes are on the crystal's structure and ground state.", "The crystal lies 79 meV per atom above another structure of this formula, one from OQMD in space group Pmmm."]}, "run_times": {"this_property": ["r²SCAN+U single point, 6 runs (18 atoms, 48 k-points, spin-polarised): 14 to 16 s each on 4 vCPUs (AMD EPYC), summing to 91 s.", "r²SCAN+U single point, 14 runs (spin-polarised): from 9 s (18 atoms, 45 k-points) to 41 s (36 atoms, 30 k-points) on 16 vCPUs, summing to 5.3 min.", "UppASD, classical Heisenberg Monte Carlo temperature scan with the model's ground state and spin waves (2 spins and 20 couplings per cell, supercells of some thousands of spins): 22 s on 16 vCPUs (AMD EPYC).", "Together these used 97 vCPU-minutes."]}}